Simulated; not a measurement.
{"formula": "FeRh3Zn2", "space_group": "P4/mmm", "property": "altermagnetism and spin splitting", "method": {"name": "r²SCAN", "program": "dft", "known_error": "Its classing of a given order agreed with a second analysis for all 137 antiferromagnets in our tests, so it is as sure as the calculated order and structure."}, "notes": ["The remaining notes are on the crystal's structure and ground state.", "r²SCAN can give a metal moments that are too large, or that the real one lacks, and can choose the wrong order."], "caution": "The crystal's structure or ground state is in some doubt; see the notes after the results.", "values": {"is_altermagnet": false, "largest_spin_moment_within_a_sphere_μB": 3.45}, "structure": {"cell": {"a": 3, "c": 8.882}, "sites": [["Fe", "1a", 0, 0, 0], ["Rh", "1d", 0.5, 0.5, 0.5], ["Rh", "2h", 0.5, 0.5, 0.1633], ["Zn", "2g", 0, 0, 0.3346]], "relaxed_in": "r²SCAN", "starting_structure": "a calculated one from the Alexandria database"}, "ground_state": {"method": "r²SCAN", "program": "dft", "energy_above_hull_meV_per_atom": 0, "magnetic_order": "antiferromagnetic"}, "notes_on_the_results": {"notes": ["In the calculated order, spins are parallel out to 8.48 Å, and opposed in all of the Fe–Fe pairs at 8.88 Å and in none at 9.00 Å. The real crystal's pattern can be another.", "It isn't an altermagnet, since a translation takes one spin's atoms to the other's, which makes the two spins' bands the same at every k-point. None of the orders that were searched is one.", "The remaining notes are on the crystal's structure and ground state.", "The ground state leaves out spin–orbit coupling, which is strong on Rh, and can change or remove the moments, and with them the order and any gap."]}}